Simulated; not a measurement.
{"material": "amorphous SiO₂/largely crystalline HfO₂ with an oxide layer of 75% Sr and 25% B", "family": "dipole layers between amorphous silica and largely crystalline hafnia", "design": {"dopant": "B", "codopant": "Sr", "share": 75}, "added_cations_1e14_per_cm2": {"B": 1.81, "Sr": 5.44}, "method": "Learned potentials made this structure. NEP89 quenched the two films, and PET-MAD relaxed them, and then, with every mass set to 25 u, melted the middle of the stack at 5000 K, held it at 3200 K for 4.5 ps, cooled it to 1400 K in 9 ps and then to 100 K, and relaxed it. r²SCAN at 500 eV (PAW, Γ point, dipole correction) then relaxed it for up to 12 steps, towards 0.12 eV/Å. Atoms tagged 0 stayed where the potentials put them, and those tagged 2 moved as one body. The undoped stacks' and crystalline oxides' values were calculated beforehand in the DFT code, with the same PAW files. A threshold shift is the vacuum step of a blank, which is the same stack with a layer of HfO₂, less this stack's.", "check_against_measurements": "This method missed its check: for six elements, differences between mean shifts were 0.32 V off, where 0.25 was allowed and predicting no change gives 0.44. That supports a large change's direction, and not its size. The other quantities are unchecked. No measured shift was compared for B. Measured with Sr alone, in other stacks: the most negative of five caps of unknown dose (Kirsch et al., Applied Physics Letters, 2008), whose shifts were 0.25 to 0.6 V in size (Sivasubramani et al., VLSI Symposium 2007).", "limits": "There is no silicon channel, gate metal or fixed charge, and the layer was put at the interface by hand. The potentials have no explicit long-range electrostatics. PET-MAD's energies favour large dipoles more than r²SCAN's do, so it probably exaggerates differences between layers. The slab's free faces can set its gap. The melt's height is fixed by an assumed volume for each oxide, which the added thickness mostly repeats.", "note": "This is one small glass. Its step scatters from glass to glass by 0.6 to 1.2 V, depending on the layer, so only the mean of many is a prediction. A state's shares are as the DFT code divides it among the atoms, and another division would give other shares.", "zero_of_the_shifts": "The blank only adds HfO₂ to HfO₂, which should shift nothing, yet its vacuum step lies 0.26 ± 0.05 V from that of the stack with no layer, for an unknown cause. So the zero of these shifts is unsure by about that much, and those from the blank were mostly more negative than the measured ones.", "threshold_shift_of_all_cells_V": {"mean": -0.932, "standard_error": 0.089, "cells": 127, "mean_from_the_stack_with_no_layer": -0.661}, "r2SCAN": {"vacuum_step_hafnia_less_silica_eV": -0.105, "slab_gap_eV": 3.832, "highest_filled_state_shares": {"O": 0.95, "Si": 0.0, "Hf": 0.05, "Sr": 0.0, "B": 0.0}, "lowest_empty_state_shares": {"O": 0.67, "Si": 0.2, "Hf": 0.02, "Sr": 0.09, "B": 0.01}, "threshold_shift_V": -0.922, "largest_force_left_eV_per_angstrom": 0.457, "dopants": {"B": {"effective_coordination_number": 2.87, "oxygen_bond_angstrom": 1.376, "share_of_its_oxygens_on_Si": 0.5, "share_of_its_oxygens_on_Hf": 0.17}, "Sr": {"effective_coordination_number": 4.71, "oxygen_bond_angstrom": 2.511, "share_of_its_oxygens_on_Si": 0.33, "share_of_its_oxygens_on_Hf": 0.7}}, "Si_O_Si_bridges": 45, "oxygens_on_one_Si": 7, "O_O_bonds": 0}, "structure_from_the_learned_potentials": {"cell_angstrom": [10.5, 10.5, 29.0], "elements": "O Si O Si O O O O O O Si O Si O O O O Si O Si O O O Si O O Si O O O O Si Si Si O O Si O Si O O O O O O O Si Si Si O Si O Si Si O Si O O O O Si O Si Si O O O O O O Si O O Hf O O O O O O O Hf O O Hf O O Hf Hf Hf Hf O O O O O Hf O O O O O Hf O Hf Hf Hf O Hf O Hf Hf O O O Hf O Hf Hf O O O O Hf O O O O O O Hf O O Hf O O Hf O O Hf Hf O O O Sr O O B O O Sr O O O Sr O O Sr B Sr Sr", "tags": "10001100010110110101101110011001111100011100111000100111100001000000010011211212221112221112221121211221212112211211211221221222211222112112221111111111111111111", "positions_angstrom": [[0.981, 3.569, 10.036], [8.499, 0.38, 6.465], [6.005, 5.307, 8.058], [9.253, 5.872, 7.0], [8.034, 4.018, 12.676], [6.909, 3.64, 10.115], [2.183, 1.842, 8.246], [8.112, 10.235, 7.909], [0.698, 2.908, 6.326], [6.246, 8.914, 9.195], [9.8, 2.844, 7.173], [9.916, 5.934, 10.52], [0.976, 2.072, 9.344], [5.594, 0.103, 7.439], [3.691, 5.58, 11.918], [9.983, 8.656, 10.032], [1.512, 9.627, 7.915], [6.357, 8.225, 10.628], [10.091, 1.973, 8.509], [9.192, 7.214, 9.833], [4.399, 4.074, 9.863], [7.318, 10.379, 5.453], [6.749, 0.856, 9.875], [4.086, 4.064, 11.482], [7.06, 1.732, 12.172], [7.854, 5.862, 6.168], [1.434, 7.113, 6.151], [8.964, 0.215, 11.308], [2.95, 8.255, 9.858], [1.994, 0.681, 5.886], [9.397, 4.352, 7.539], [2.11, 9.482, 12.905], [10.364, 10.02, 10.849], [0.811, 5.046, 10.819], [7.236, 3.801, 15.379], [6.652, 9.476, 11.739], [5.011, 2.874, 6.25], [5.503, 6.865, 5.95], [4.252, 7.87, 5.958], [7.737, 7.335, 10.609], [2.796, 8.018, 12.458], [0.809, 0.773, 10.352], [9.069, 6.907, 8.264], [4.816, 9.271, 5.242], [0.62, 9.454, 12.177], [5.022, 7.473, 11.122], [6.883, 3.311, 11.736], [2.5, 8.381, 8.306], [2.096, 2.129, 6.642], [8.59, 2.023, 6.443], [3.234, 7.061, 11.066], [5.71, 4.23, 5.669], [5.738, 3.947, 8.934], [7.894, 4.67, 14.201], [9.484, 4.881, 14.596], [7.358, 0.408, 11.314], [1.924, 6.169, 10.448], [1.685, 7.072, 7.771], [0.053, 6.23, 6.032], [9.991, 10.393, 6.159], [1.025, 9.971, 6.385], [5.467, 3.793, 12.313], [6.66, 10.376, 8.621], [6.28, 5.552, 6.457], [3.852, 8.416, 7.425], [5.303, 1.534, 5.368], [3.381, 3.003, 6.216], [5.571, 2.79, 7.795], [1.128, 8.597, 5.556], [0.714, 4.756, 12.373], [5.718, 0.02, 5.816], [2.946, 6.941, 5.465], [2.79, 5.18, 18.082], [8.351, 8.78, 17.333], [6.422, 9.213, 21.938], [6.262, 5.39, 18.056], [1.175, 5.053, 20.101], [6.42, 3.967, 21.939], [4.499, 6.859, 15.841], [8.173, 3.64, 23.75], [8.172, 8.892, 23.751], [4.67, 5.081, 22.233], [8.123, 0.125, 20.033], [1.239, 10.499, 20.026], [9.975, 0.777, 19.579], [9.921, 9.215, 21.934], [1.179, 1.198, 23.698], [8.171, 10.33, 22.225], [1.083, 3.975, 18.216], [2.94, 0.602, 19.01], [0.419, 10.283, 15.989], [9.924, 1.24, 21.744], [4.673, 1.198, 23.697], [2.919, 3.968, 21.94], [1.022, 5.8, 15.242], [1.143, 7.538, 19.185], [4.673, 10.328, 22.226], [3.709, 7.837, 18.303], [1.17, 3.638, 23.758], [8.193, 5.434, 20.155], [4.765, 3.913, 16.518], [6.422, 6.491, 21.748], [2.921, 7.744, 23.329], [6.915, 7.615, 16.501], [2.921, 2.492, 23.325], [6.214, 0.343, 19.183], [9.922, 2.494, 23.326], [2.426, 1.987, 13.923], [10.023, 6.401, 19.595], [1.167, 8.892, 23.752], [1.171, 5.079, 22.232], [4.684, 3.857, 18.471], [6.989, 6.01, 14.224], [2.924, 1.245, 21.737], [9.907, 8.527, 16.023], [2.849, 6.566, 19.576], [4.667, 3.638, 23.753], [5.941, 5.54, 16.091], [5.167, 8.679, 17.053], [9.925, 3.964, 21.939], [8.164, 1.202, 23.695], [10.244, 5.38, 17.932], [1.178, 6.451, 23.701], [1.17, 10.331, 22.224], [5.964, 2.316, 18.737], [2.926, 6.494, 21.745], [2.92, 9.219, 21.943], [9.921, 6.49, 21.748], [8.173, 6.45, 23.703], [2.966, 2.582, 18.663], [6.652, 6.636, 19.611], [6.42, 1.241, 21.739], [4.673, 8.888, 23.751], [6.422, 7.742, 23.33], [4.514, 0.002, 20.187], [8.591, 7.664, 18.948], [9.922, 7.747, 23.327], [4.714, 5.415, 20.037], [4.799, 9.557, 15.311], [6.42, 2.493, 23.323], [8.173, 5.08, 22.23], [4.672, 6.448, 23.707], [10.248, 2.535, 18.786], [4.529, 0.064, 17.804], [5.255, 7.884, 13.727], [1.972, 0.284, 17.176], [3.231, 2.665, 11.767], [2.892, 1.674, 12.715], [1.711, 9.372, 14.473], [6.191, 8.519, 19.009], [8.454, 2.22, 16.822], [0.406, 3.656, 16.158], [9.864, 1.117, 15.13], [9.716, 10.458, 17.747], [2.015, 7.356, 16.606], [7.058, 10.332, 17.306], [2.97, 0.282, 12.377], [0.15, 2.71, 13.514], [0.168, 4.808, 15.465], [3.971, 1.276, 15.761], [0.102, 6.89, 13.38]]}, "structure_after_r2SCAN": {"cell_angstrom": [10.5, 10.5, 29.0], "elements": "O Si O Si O O O O O O Si O Si O O O O Si O Si O O O Si O O Si O O O O Si Si Si O O Si O Si O O O O O O O Si Si Si O Si O Si Si O Si O O O O Si O Si Si O O O O O O Si O O Hf O O O O O O O Hf O O Hf O O Hf Hf Hf Hf O O O O O Hf O O O O O Hf O Hf Hf Hf O Hf O Hf Hf O O O Hf O Hf Hf O O O O Hf O O O O O O Hf O O Hf O O Hf O O Hf Hf O O O Sr O O B O O Sr O O O Sr O O Sr B Sr Sr", "tags": "10001100010110110101101110011001111100011100111000100111100001000000010011211212221112221112221121211221212112211211211221221222211222112112221111111111111111111", "positions_angstrom": [[0.976, 3.565, 10.106], [8.499, 0.38, 6.465], [6.005, 5.307, 8.058], [9.253, 5.872, 7.0], [8.197, 3.935, 12.475], [6.932, 3.584, 10.051], [2.183, 1.842, 8.246], [8.112, 10.235, 7.909], [0.698, 2.908, 6.326], [6.291, 8.888, 9.142], [9.8, 2.844, 7.173], [10.027, 5.992, 10.466], [0.978, 2.101, 9.357], [5.594, 0.103, 7.439], [3.765, 5.567, 11.952], [10.019, 8.698, 9.935], [1.512, 9.627, 7.915], [6.413, 8.18, 10.556], [10.091, 1.973, 8.509], [9.266, 7.239, 9.813], [4.426, 4.116, 9.857], [7.318, 10.379, 5.453], [6.758, 0.84, 9.874], [4.16, 4.071, 11.48], [7.048, 1.687, 12.162], [7.854, 5.862, 6.168], [1.434, 7.113, 6.151], [8.98, 0.149, 11.316], [2.963, 8.249, 9.844], [1.994, 0.681, 5.886], [9.397, 4.352, 7.539], [2.203, 9.43, 12.782], [10.399, 10.016, 10.817], [0.881, 5.106, 10.858], [7.229, 3.764, 15.067], [6.664, 9.435, 11.687], [5.011, 2.874, 6.25], [5.503, 6.865, 5.95], [4.252, 7.87, 5.958], [7.82, 7.347, 10.606], [2.958, 8.018, 12.379], [0.808, 0.798, 10.353], [9.069, 6.907, 8.264], [4.816, 9.271, 5.242], [0.688, 9.396, 12.093], [5.096, 7.384, 10.995], [6.947, 3.262, 11.668], [2.5, 8.381, 8.306], [2.096, 2.129, 6.642], [8.59, 2.023, 6.443], [3.309, 7.021, 11.034], [5.71, 4.23, 5.669], [5.738, 3.947, 8.934], [8.131, 4.548, 14.004], [9.652, 4.451, 14.607], [7.38, 0.374, 11.302], [2.085, 6.073, 10.353], [1.685, 7.072, 7.771], [0.053, 6.23, 6.032], [9.991, 10.393, 6.159], [1.025, 9.971, 6.385], [5.565, 3.802, 12.281], [6.66, 10.376, 8.621], [6.28, 5.552, 6.457], [3.852, 8.416, 7.425], [5.303, 1.534, 5.368], [3.381, 3.003, 6.216], [5.571, 2.79, 7.795], [1.128, 8.597, 5.556], [0.764, 4.926, 12.417], [5.718, 0.02, 5.816], [2.946, 6.941, 5.465], [3.027, 5.238, 17.782], [8.423, 8.935, 17.067], [6.629, 9.251, 21.606], [6.471, 5.536, 17.715], [1.402, 5.093, 19.774], [6.627, 4.004, 21.607], [4.676, 6.834, 15.494], [8.38, 3.678, 23.418], [8.379, 8.93, 23.418], [4.877, 5.118, 21.9], [8.337, 0.169, 19.722], [1.48, 10.497, 19.737], [10.22, 0.762, 19.298], [10.128, 9.252, 21.602], [1.386, 1.236, 23.365], [8.378, 10.367, 21.892], [1.366, 3.945, 17.929], [3.157, 0.656, 18.734], [0.587, 10.348, 15.799], [10.131, 1.278, 21.411], [4.88, 1.236, 23.365], [3.126, 4.005, 21.608], [0.742, 6.122, 15.167], [1.29, 7.48, 18.691], [4.88, 10.366, 21.893], [3.922, 7.905, 18.027], [1.376, 3.676, 23.425], [8.348, 5.453, 19.826], [4.944, 4.016, 16.243], [6.628, 6.528, 21.416], [3.128, 7.782, 22.997], [7.014, 7.838, 16.05], [3.128, 2.529, 22.992], [6.442, 0.514, 18.919], [10.129, 2.532, 22.993], [2.739, 1.898, 13.845], [10.193, 6.34, 19.219], [1.374, 8.929, 23.419], [1.378, 5.117, 21.9], [4.866, 3.988, 18.195], [7.525, 6.056, 14.024], [3.131, 1.282, 21.405], [9.794, 8.746, 15.536], [3.0, 6.619, 19.254], [4.874, 3.676, 23.421], [6.152, 5.586, 15.782], [5.298, 8.784, 16.798], [10.132, 4.001, 21.606], [8.371, 1.239, 23.362], [10.268, 5.104, 17.707], [1.384, 6.489, 23.369], [1.377, 10.368, 21.892], [6.18, 2.469, 18.461], [3.133, 6.532, 21.413], [3.127, 9.256, 21.61], [10.128, 6.528, 21.415], [8.38, 6.488, 23.371], [3.21, 2.643, 18.372], [6.893, 6.728, 19.296], [6.627, 1.279, 21.406], [4.88, 8.926, 23.418], [6.629, 7.78, 22.997], [4.745, 0.024, 19.869], [8.768, 7.597, 18.533], [10.129, 7.784, 22.994], [4.923, 5.496, 19.713], [4.831, 9.622, 15.065], [6.626, 2.531, 22.99], [8.38, 5.118, 21.898], [4.879, 6.485, 23.375], [10.568, 2.444, 18.421], [4.785, 0.168, 17.532], [5.428, 7.998, 13.558], [2.196, 0.304, 16.95], [3.336, 2.635, 11.676], [3.08, 1.592, 12.601], [1.826, 9.359, 14.349], [6.524, 8.662, 18.568], [8.623, 2.397, 16.633], [1.063, 3.82, 15.87], [10.141, 1.299, 15.029], [9.992, 10.308, 17.55], [2.382, 7.406, 16.145], [7.349, 10.647, 17.033], [3.025, 0.235, 12.189], [0.548, 2.766, 13.372], [0.364, 4.857, 15.316], [4.339, 1.466, 15.571], [-0.562, 7.211, 13.622]]}, "run_times": ["melt and quench of 2 cells with the learned potential PET-MAD, 64 runs (161 atoms): 2,542 to 6,473 s each on 4 vCPUs (AMD EPYC, Intel Xeon).", "r²SCAN relaxation, 127 runs (161 atoms): 115 to 875 s each on 16 vCPUs (AMD EPYC, Intel Xeon).", "HSE06 single point, 4 runs (161 atoms): 391 to 465 s each on 16 vCPUs (AMD EPYC)."]}